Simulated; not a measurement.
{"formula": "Gd3NbO7", "space_group": "Pnma", "property": "phonon spectrum", "method": {"name": "harmonic phonons by finite displacements in r²SCAN", "program": "The DFT code for the forces and phonopy 4.13 for the interpolation, with our own scripts for the force constants and sums", "known_error": "In our tests of r²SCAN on magnetic insulators, mostly with a U, the highest optical frequency at Γ, without any longitudinal shift, was typically 1% from the measured one and at worst 35% (17 crystals), and the entropy, which lacks the spins' part, up to 22% too low (4)."}, "notes": ["The force constants are from frozen waves at 8 distinct wavevectors, on a superlattice that is at least 14 Å across.", "The LO–TO splitting is from Born charges and ε∞ found by perturbation theory with PBEsol, on the crystal as relaxed in PBEsol, so the longitudinal modes and the highest frequency are less sure than the rest.", "The sums over the modes are given whether or not the crystal survives to each temperature, and leave out anharmonicity, thermal expansion and the spins' part.", "An instability between the calculated wavevectors could be missed, as could a weak one to a uniform strain.", "The Debye temperature is that of a Debye spectrum with the same mean frequency, and can lie far from the usual one, which rests on the sound waves.", "The dispersion's lines are in the reciprocal axes of the conventional cell, and run from Γ up to the wave that doubles the primitive cell. A point with * is interpolated, which is least sure for the lowest branches, and can make a real mode imaginary. At ζ = 0 the longitudinal modes have their shift for that direction. Only the lowest and the highest modes are listed, and … stands for the rest.", "Wavevectors q are in the reciprocal axes of the conventional cell.", "The remaining notes are on the crystal's structure and ground state.", "In a wide-gap oxide of Ti, V, Nb, Ta, Mo or W, the gap in r²SCAN is typically 0 to 15% below the measured edge of absorption, by our tests.", "r²SCAN can choose the wrong magnetic order, or give one to a crystal that really has none."], "caution": "The crystal's structure or ground state is in some doubt; see the notes after the results.", "structure": {"cell": {"a": 7.479, "b": 10.679, "c": 7.543}, "sites": [["Gd", "4c", 0.0138, 0.25, 0.2066], ["Gd", "8d", 0.2495, 0.5227, 0.0399], ["Nb", "4c", 0.0037, 0.25, 0.7471], ["O", "4c", 0.2479, 0.25, 0.6652], ["O", "8d", 0.0376, 0.126, 0.9521], ["O", "8d", 0.0431, 0.6121, 0.4087], ["O", "8d", 0.2428, 0.6169, 0.7706]], "relaxed_in": "r²SCAN", "starting_structure": "a calculated one from the Materials Project"}, "values": {"has_imaginary_modes": false, "highest_frequency_cm-1": 877, "optical_frequencies_at_gamma_cm-1": [27, 74, 78, 80, 82, 84, 90, 90, 91, 92, 93, 93, 95, 98, 100, 100, 106, 109, 111, 116, 120, 122, 126, 127, 128, 130, 130, 131, 140, 146, 149, 151, 153, 159, 160, 162, 168, 170, 177, 177, 179, 180, 187, 196, 197, 211, 220, 221, 225, 236, 236, 238, 257, 257, 258, 263, 267, 271, 274, 277, 279, 286, 286, 294, 298, 302, 307, 307, 309, 313, 317, 319, 321, 329, 333, 333, 337, 344, 345, 347, 351, 359, 365, 367, 374, 375, 378, 388, 392, 397, 399, 408, 414, 415, 417, 440, 441, 445, 448, 450, 450, 458, 459, 472, 479, 488, 511, 514, 527, 528, 535, 536, 537, 540, 542, 544, 602, 613, 614, 637, 637, 638, 682, 685, 731, 757, 758, 872, 877], "frequencies_at_zone_boundary_cm-1": {"q = (0, 1/2, 0)": [39, 39, 55, 55, 73, 73, 85, 85, 87, 87, 87, 87, 91, 91, 98, 98, 104, 104, 111, 111, 113, 113, 120, 120, 124, 124, 124, 124, 127, 127, 134, 134, 138, 138, 142, 142, 145, 145, 163, 163, 164, 164, 189, 189, 201, 201, 211, 211, 213, 213, 224, 224, 232, 232, 244, 244, 258, 258, 265, 265, 279, 279, 279, 279, 298, 298, 304, 304, 308, 308, 311, 311, 324, 324, 326, 326, 332, 332, 333, 333, 339, 339, 339, 339, 367, 367, 372, 372, 384, 384, 394, 394, 408, 408, 422, 422, 424, 424, 428, 428, 445, 445, 456, 456, 470, 470, 491, 491, 504, 504, 515, 515, 525, 525, 532, 532, 544, 544, 583, 583, 630, 630, 638, 638, 683, 683, 730, 730, 757, 757, 874, 874], "q = (0, 0, 1/2)": [41, 41, 46, 46, 61, 61, 62, 62, 71, 71, 90, 90, 95, 95, 95, 95, 102, 102, 108, 108, 113, 113, 117, 117, 123, 123, 127, 127, 128, 128, 136, 136, 141, 141, 149, 149, 153, 153, 185, 185, 185, 185, 189, 189, 193, 193, 197, 197, 209, 209, 225, 225, 230, 230, 246, 246, 269, 269, 271, 271, 275, 275, 280, 280, 288, 288, 290, 290, 292, 292, 306, 306, 308, 308, 318, 318, 337, 337, 340, 340, 348, 348, 358, 358, 359, 359, 375, 375, 388, 388, 396, 396, 404, 404, 406, 406, 424, 424, 440, 440, 448, 448, 454, 454, 456, 456, 497, 497, 510, 510, 524, 524, 532, 532, 542, 542, 544, 544, 603, 603, 609, 609, 638, 638, 694, 694, 702, 702, 757, 757, 875, 875], "q = (0, 1/2, 1/2)": [45, 45, 57, 57, 63, 63, 72, 72, 74, 74, 78, 78, 78, 78, 98, 98, 107, 107, 108, 108, 111, 111, 114, 114, 123, 123, 123, 123, 128, 128, 142, 142, 145, 145, 153, 153, 166, 166, 170, 170, 180, 180, 188, 188, 192, 192, 202, 202, 214, 214, 218, 218, 228, 228, 243, 243, 268, 268, 272, 272, 273, 273, 282, 282, 282, 282, 295, 295, 296, 296, 316, 316, 323, 323, 324, 324, 326, 326, 340, 340, 346, 346, 350, 350, 361, 361, 368, 368, 386, 386, 398, 398, 406, 406, 408, 408, 418, 418, 441, 441, 448, 448, 456, 456, 466, 466, 494, 494, 500, 500, 518, 518, 533, 533, 537, 537, 553, 553, 583, 583, 627, 627, 637, 637, 672, 672, 721, 721, 757, 757, 875, 875], "q = (1/2, 1/2, 1/2)": [45, 45, 45, 45, 76, 76, 76, 76, 87, 87, 87, 87, 92, 92, 92, 92, 106, 106, 106, 106, 117, 117, 117, 117, 125, 125, 125, 125, 137, 137, 137, 137, 163, 163, 163, 163, 169, 169, 169, 169, 184, 184, 184, 184, 197, 197, 197, 197, 204, 204, 204, 204, 249, 249, 249, 249, 256, 256, 256, 256, 282, 282, 282, 282, 300, 300, 300, 300, 310, 310, 310, 310, 327, 327, 327, 327, 332, 332, 332, 332, 352, 352, 352, 352, 372, 372, 372, 372, 382, 382, 382, 382, 405, 405, 405, 405, 423, 423, 423, 423, 453, 453, 453, 453, 469, 469, 469, 469, 518, 518, 518, 518, 526, 526, 526, 526, 588, 588, 588, 588, 632, 632, 632, 632, 684, 684, 684, 684, 836, 836, 836, 836], "q = (1/2, 0, 1/2)": [46, 46, 55, 55, 61, 61, 63, 63, 89, 89, 92, 92, 95, 95, 96, 96, 99, 99, 104, 104, 106, 106, 117, 117, 130, 130, 134, 134, 135, 135, 138, 138, 160, 160, 162, 162, 173, 173, 174, 174, 182, 182, 185, 185, 192, 192, 197, 197, 197, 197, 210, 210, 243, 243, 245, 245, 258, 258, 263, 263, 279, 279, 289, 289, 297, 297, 300, 300, 303, 303, 305, 305, 322, 322, 330, 330, 334, 334, 341, 341, 347, 347, 362, 362, 364, 364, 374, 374, 379, 379, 393, 393, 396, 396, 401, 401, 426, 426, 434, 434, 446, 446, 450, 450, 465, 465, 475, 475, 509, 509, 514, 514, 529, 529, 552, 552, 573, 573, 599, 599, 615, 615, 639, 639, 676, 676, 691, 691, 834, 834, 838, 838], "q = (1/2, 0, 0)": [58, 58, 65, 65, 67, 67, 85, 85, 88, 88, 93, 93, 96, 96, 100, 100, 100, 100, 105, 105, 114, 114, 119, 119, 125, 125, 128, 128, 134, 134, 140, 140, 146, 146, 147, 147, 153, 153, 164, 164, 190, 190, 190, 190, 192, 192, 200, 200, 205, 205, 208, 208, 238, 238, 241, 241, 264, 264, 269, 269, 275, 275, 279, 279, 290, 290, 301, 301, 311, 311, 316, 316, 318, 318, 336, 336, 338, 338, 346, 346, 351, 351, 357, 357, 372, 372, 374, 374, 384, 384, 395, 395, 396, 396, 404, 404, 422, 422, 435, 435, 444, 444, 445, 445, 454, 454, 479, 479, 508, 508, 513, 513, 526, 526, 552, 552, 554, 554, 601, 601, 613, 613, 637, 637, 681, 681, 695, 695, 833, 833, 844, 844], "q = (1/2, 1/2, 0)": [58, 58, 58, 58, 76, 76, 76, 76, 89, 89, 89, 89, 97, 97, 97, 97, 109, 109, 109, 109, 117, 117, 117, 117, 130, 130, 130, 130, 138, 138, 138, 138, 143, 143, 143, 143, 159, 159, 159, 159, 189, 189, 189, 189, 194, 194, 194, 194, 206, 206, 206, 206, 245, 245, 245, 245, 262, 262, 262, 262, 278, 278, 278, 278, 302, 302, 302, 302, 310, 310, 310, 310, 324, 324, 324, 324, 336, 336, 336, 336, 358, 358, 358, 358, 370, 370, 370, 370, 388, 388, 388, 388, 409, 409, 409, 409, 419, 419, 419, 419, 448, 448, 448, 448, 466, 466, 466, 466, 514, 514, 514, 514, 527, 527, 527, 527, 584, 584, 584, 584, 630, 630, 630, 630, 688, 688, 688, 688, 838, 838, 838, 838]}, "dispersion_cm-1": {"(ζ, 0, 0)": {"ζ = 0": [0, 0, 0, 27, 74, 78, 80, 82, 84, 90, 90, 91, 92, 93, 93, 95, 98, "…", 731, 757, 759, 872, 877], "ζ = 1/4*": [33, 40, 46, 59, 67, 72, 80, 87, 89, 89, 92, 93, 93, 93, 96, "…", 718, 782, 796, 864, 871], "ζ = 1/2": [58, 58, 65, 65, 67, 67, 85, 85, 88, 88, 93, 93, 96, 96, 100, 100, 100, 100, 105, 105, 114, 114, 119, 119, 125, 125, 128, 128, 134, 134, "…", 637, 637, 681, 681, 695, 695, 833, 833, 844, 844]}, "(0, ζ, 0)": {"ζ = 0": [0, 0, 0, 27, 74, 78, 82, 83, 84, 89, 90, 91, 92, 93, 93, 95, 98, "…", 731, 757, 758, 872, 877], "ζ = 1/4*": [23, 29, 36, 47, 74, 75, 78, 85, 85, 86, 89, 90, 92, 95, 95, "…", 732, 757, 758, 872, 876], "ζ = 1/2": [39, 39, 55, 55, 73, 73, 85, 85, 87, 87, 87, 87, 91, 91, 98, 98, 104, 104, 111, 111, 113, 113, 120, 120, 124, 124, 124, 124, 127, 127, "…", 638, 638, 683, 683, 730, 730, 757, 757, 874, 874]}, "(0, 0, ζ)": {"ζ = 0": [0, 0, 0, 27, 74, 78, 80, 82, 84, 89, 90, 91, 92, 93, 94, 95, 98, "…", 731, 757, 758, 874, 877], "ζ = 1/4*": [29, 30, 33, 45, 64, 71, 71, 72, 74, 79, 88, 90, 90, 94, 98, "…", 722, 757, 757, 874, 876], "ζ = 1/2": [41, 41, 46, 46, 61, 61, 62, 62, 71, 71, 90, 90, 95, 95, 95, 95, 102, 102, 108, 108, 113, 113, 117, 117, 123, 123, 127, 127, 128, 128, "…", 638, 638, 694, 694, 702, 702, 757, 757, 875, 875]}}, "density_of_states": {"bin_width_cm-1": 50, "percent_of_modes": [2, 10, 14, 10, 6, 10, 11, 8, 7, 5, 6, 3, 3, 2, 1, 1, 1, 1]}, "mean_frequency_cm-1": 314, "mean_frequency_by_element_cm-1": {"Gd": 131, "Nb": 257, "O": 401}, "debye_temperature_of_the_mean_frequency_K": 603, "widest_gap_cm-1": 32, "branch_groups": [{"branches": 124, "range_cm-1": [0, 640], "kinetic_energy_percent": {"O": 62, "Gd": 29}}, {"branches": 4, "range_cm-1": [672, 732], "kinetic_energy_percent": {"O": 91}}, {"branches": 4, "range_cm-1": [757, 877], "kinetic_energy_percent": {"O": 98}}], "zero_point_energy_meV_per_atom": 58.4, "vibrational_free_energy_meV_per_atom": {"50 K": 58, "100 K": 56, "200 K": 45, "298 K": 25, "600 K": -73, "1000 K": -258}, "vibrational_entropy_J_per_K_mol_atoms": {"50 K": 2.0, "100 K": 6.5, "200 K": 15.4, "298 K": 22.8, "600 K": 38.2, "1000 K": 50.5}, "isochoric_heat_capacity_J_per_K_mol_atoms": {"50 K": 4.0, "100 K": 9.4, "200 K": 16.6, "298 K": 20.1, "600 K": 23.5, "1000 K": 24.4}, "isochoric_specific_heat_at_298_K_J_per_g_K": 0.326, "mean_on_site_force_constant_N_per_m": {"Gd": 204, "Nb": 484, "O": 180}, "rms_displacement_along_one_axis_at_298_K_Å": {"Gd": 0.071, "Nb": 0.063, "O": 0.095}, "rms_displacement_along_one_axis_at_0_K_Å": {"Gd": 0.032, "Nb": 0.032, "O": 0.059}, "rms_displacement_by_axis_at_298_K_Å": {"Gd": {"a": 0.068, "b": 0.068, "c": 0.077}, "Nb": {"a": 0.057, "b": 0.059, "c": 0.071}, "O": {"a": 0.081, "b": 0.092, "c": 0.11}}}, "ground_state": {"method": "r²SCAN", "program": "dft", "energy_above_hull_meV_per_atom": 6, "magnetic_order": "antiferromagnetic", "kind_of_order_is_decided_in_this_method": false}, "notes_on_the_results": {"notes": ["The optical frequencies at Γ are without the shift of the longitudinal modes, which takes none above the highest.", "The zone's boundary is listed only where a wave doubles the cell. The softest mode there has 69% of its kinetic energy on Gd and 25% on O, and moves the atoms mostly along c. O moves furthest.", "The forces are those of its calculated antiferromagnetic order at 0 K.", "The remaining notes are on the crystal's structure and ground state.", "The crystal lies 6 meV per atom above another structure of this formula, one from the Materials Project in space group C222_1.", "The magnetic order is undecided, since the lowest states are too close to rank with confidence.", "The gap depends on the order: in r²SCAN and on the same k-points, another state, with a net moment of 7.0 μB per formula unit, has a gap that is 0.12 eV narrower."]}, "run_times": {"this_property": ["r²SCAN single point, 159 runs (spin-polarised): from 44 s (44 atoms, 32 k-points) to 7.9 min (88 atoms, 16 k-points) on 16 vCPUs, summing to 6.5 h.", "PBEsol single point, 2 runs (44 atoms, spin-polarised): 17 s (3×3×3 k-mesh) and 37 s (72 k-points) on 16 vCPUs (AMD EPYC).", "PBEsol relaxation (44 atoms, 3×3×3 k-mesh, spin-polarised, 7 steps): 48 s on 16 vCPUs (AMD EPYC).", "PBEsol single point with band energies, 2 runs (44 atoms, 72 k-points, spin-polarised): 37 s (bands at 5 k-points) and 83 s (bands at 56 k-points) on 16 vCPUs (AMD EPYC).", "PBEsol DFPT permittivity and Born charges with their ground state (44 atoms, 36 k-points, further k-points of its own for the field's response, spin-polarised): 4.2 min on 16 vCPUs (AMD EPYC).", "phonopy, phonon spectrum and thermal properties from given force constants (44 atoms): 12 s on 4 vCPUs (AMD EPYC).", "phonopy, phonon density of states from given force constants (44 atoms): 5 s on 4 vCPUs (AMD EPYC).", "phonopy, phonon dispersion from given force constants (44 atoms): 3 s on 4 vCPUs (AMD EPYC).", "Together these used 107 vCPU-hours."]}}